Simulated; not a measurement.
{"formula": "PaOSCl", "space_group": "R3m", "property": "effective masses", "method": {"name": "r²SCAN+rVV10 without spin–orbit coupling or phonons, as the bare bands' conductivity masses, averaged over each edge's carriers at 300 K", "program": "The DFT code and BoltzTraP2 26.3.1"}, "notes": ["A carrier's mass is the harmonic mean over directions.", "The distance to the next band is the least at one k-point, among the states within 0.1 eV of the edge.", "Values are capped at 50 mₑ. A heavier mass is only rough, and the interpolation's noise can make it far too light.", "In reality an actinide's 5f bands are much changed by spin–orbit coupling and by correlation, which are left out, so the figures for any edge that is made of them are only a rough guide.", "Coordinates of k are in the reciprocal axes of the conventional cell.", "The remaining notes are on the crystal's structure and ground state.", "Few compounds of Pa have been made, so a missing competing phase is likelier than usual.", "Where empty 5f levels set the gap, that in r²SCAN+rVV10 can be far narrower than a hybrid functional's, and we haven't tested it against measurement.", "With spin–orbit coupling a gap in r²SCAN+rVV10 is usually too narrow, so it needn't be nearer the real one than the gap without."], "caution": "Some of these results are doubtful; see the notes after them.", "structure": {"cell": {"a": 3.815, "c": 19.823}, "sites": [["Pa", "3a", 0, 0, 0], ["O", "3a", 0, 0, 0.3228], ["S", "3a", 0, 0, 0.7499], ["Cl", "3a", 0, 0, 0.565]], "relaxed_in": "r²SCAN+rVV10", "starting_structure": "a calculated one from the Alexandria database"}, "values": {"electron_mass_mₑ": 6.6, "electron_masses_by_direction_mₑ": {"in the ab plane": 4.5, "along c": "over 50"}, "electron_density_of_states_mass_mₑ": 16, "effective_density_of_conduction_states_at_300_K_per_cm3": 1.6e+21, "conduction_bottom_at": "near k = (0.33, 0.35, 0.5)", "distance_to_the_next_conduction_band_eV": 0.07, "hole_mass_mₑ": 3.1, "hole_masses_by_direction_mₑ": {"in the ab plane": 3.7, "along c": 2.4}, "hole_density_of_states_mass_mₑ": 6.6, "effective_density_of_valence_states_at_300_K_per_cm3": 4.3e+20, "valence_top_at": "near k = (0, 0.09, 0.04)", "distance_to_the_next_valence_band_eV": 0.0}, "ground_state": {"method": "r²SCAN+rVV10", "program": "dft", "energy_above_hull_meV_per_atom": 8, "magnetic_order": "none"}, "notes_on_the_results": {"notes": ["The conduction band comes within 0.02 eV of its bottom at a point near k = (0.34, 0.34, 0) too.", "Electrons, whose edge lies at a point near k = (0.33, 0.35, 0.5): 4.53 mₑ in the ab plane and 64 along c, with a harmonic mean of 6.56. Their band comes within 0.02 eV of that edge at a point near k = (0.34, 0.34, 0). Their density-of-states mass, with all bands and valleys, is 15.8 mₑ. At the edge's own wavevector, the next band lies 0.17 eV higher. Among the states within 0.1 eV of the edge, that vertical distance falls to about 0.07 eV."], "on_the_method": {"known_error": "We have no test on bands as narrow as its electrons' and holes', whose masses depend strongly on the functional, and whose real carriers often hop as small polarons."}}, "run_times": {"this_property": ["r²SCAN+rVV10 single point with band energies, 6 runs (4 atoms, 108 k-points): from 7 s (bands at 2 k-points) to 20 s (bands at 320 k-points) on 4 vCPUs (Intel Xeon), summing to 78 s.", "BoltzTraP2, band interpolation and Boltzmann transport (4 atoms, 7 bands, 389 irreducible k-points): 10 s on 4 vCPUs (AMD EPYC).", "Together these used 5.9 vCPU-minutes."]}}